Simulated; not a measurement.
{"formula": "BaSO4", "space_group": "Pnma", "property": "the elastic constants, and the bulk, shear and Young's moduli", "method": {"name": "small strains, starting from the crystal as relaxed in revTPSS", "program": "VASP 6.6.1", "run_in": "revTPSS", "as_run": ["VASP strained the relaxed crystal, in revTPSS."], "in_general": "The cell is strained slightly along each independent direction, its atoms are relaxed, and the elastic constants are read from the stresses, in the ground state's own method and magnetic order. The moduli are Hill's means for a dense polycrystal at 0 K. They say how a perfect crystal gives at first, and nothing of when it yields or breaks. Our DFT code, VASP or ABINIT gives the forces and stresses, and our own scripts fit the constants to them. Outside our DFT code they also relax the atoms, and they correct VASP's stress for its cutoff."}, "notes": ["VASP strained the relaxed crystal, in revTPSS."], "caution": "Some of these results are doubtful; see the notes after them.", "structure": {"cell": {"a": 8.938, "b": 5.457, "c": 7.198}, "sites": [["Ba", "4c", 0.1853, 0.25, 0.1566], ["S", "4c", 0.063, 0.25, 0.6912], ["O", "4c", 0.184, 0.25, 0.5491], ["O", "4c", 0.4117, 0.25, 0.8914], ["O", "8d", 0.0813, 0.0277, 0.8124]], "relaxed_in": "revTPSS", "starting_structure": "a measured one from the Crystallography Open Database"}, "values": {"bulk_modulus_in_GPa": 53, "shear_modulus_in_GPa": 16, "Young's_modulus_in_GPa": 44}, "notes_on_the_results": {"notes": ["Elastic constants in GPa (atoms relaxed under strains of about 1%, x along a and y in the plane of a and b): C₁₁ = 89.9, C₁₂ = 44.1, C₁₃ = 33.4, C₂₂ = 75.0, C₂₃ = 30.0, C₃₃ = 100, C₄₄ = 3.5, C₅₅ = 27.6, C₆₆ = 21.0.", "A polycrystal, by Hill's mean: bulk modulus 53.0 GPa, shear modulus 16.0 GPa, Young's modulus 43.7 GPa, Poisson's ratio 0.36. The crystal is so anisotropic that the mean is only a rough guide, since Reuss's and Voigt's bounds put the shear modulus between 11.1 and 20.9 GPa."]}, "run_times": {"this_calculation": ["The learned potential PET-OMat, finite-difference Hessian to precondition DFT's relaxation, 7 runs (24 atoms): 9 to 13 s each on 4 vCPUs (AMD EPYC), summing to 84 s.", "VASP, revTPSS relaxation in a fixed cell for the elastic constants, 7 runs (24 atoms, 48 k-points): from 5.2 min (2 steps) to 21 min (5 steps) on 16 vCPUs, summing to 73 min.", "Together these used 20 vCPU-hours."]}}